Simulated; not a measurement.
{"formula": "Ba2AuAl7", "space_group": "P-4m2", "property": "relaxed structure and formation energy", "method": {"name": "r²SCAN", "program": "dft", "known_error": "On alloys and other crystals with few anions or none in our tests, it missed measured formation enthalpies by 0.05 eV per atom and volumes by 1.5% on average. Its competing phases and elements may have used any of our builds. Put on one zero, their energies agreed within 0.13 meV per atom in nine of ten, but about one magnetic run in fifty ended in another state."}, "notes": ["A learned potential took the relaxation's first steps, and DFT finished it. No distortion of lower symmetry was looked for, except any that an order of spins or orbitals brings, so the crystal may be unstable against one.", "The values with spin–orbit coupling rest on a further run, with no atom moved. All the others leave it out.", "The hull is built from a list of measured and predicted phases of these elements, in the same method. Most of those were relaxed by a learned potential and then loosely by DFT, which in a few left the potential's cell as it was.", "In our tests the cohesive energies of 22 transition metals missed by 0.4 eV per atom on average, and a compound carries its elements' errors in proportion.", "The states at the Fermi level are averaged over about 0.1 eV.", "A label such as Al1 counts that element's sites, in the structure's order.", "The formation energy is relative to bcc Ba, fcc Au and fcc Al."], "structure": {"cell": {"a": 4.531, "c": 11.354}, "sites": [["Ba", "2g", 0, 0.5, 0.2501], ["Au", "1a", 0, 0, 0], ["Al", "1b", 0.5, 0.5, 0], ["Al", "1c", 0.5, 0.5, 0.5], ["Al", "1d", 0, 0, 0.5], ["Al", "2g", 0, 0.5, 0.6331], ["Al", "2g", 0, 0.5, 0.876]], "relaxed_in": "r²SCAN", "before_relaxation": {"source": "a calculated one from the Alexandria database", "space_group": "P-4m2", "cell": {"a": 4.528, "c": 11.441}, "sites": [["Ba", "2g", 0, 0.5, 0.2517], ["Au", "1a", 0, 0, 0], ["Al", "1b", 0.5, 0.5, 0], ["Al", "1c", 0.5, 0.5, 0.5], ["Al", "1d", 0, 0, 0.5], ["Al", "2g", 0, 0.5, 0.6336], ["Al", "2g", 0, 0.5, 0.8733]]}}, "values": {"formation_energy_eV_per_atom": -0.357, "energy_above_hull_meV_per_atom": 35, "cohesive_energy_eV_per_atom": 3.62, "band_gap_eV": 0.0, "states_at_fermi_level_per_eV_per_atom": 0.36, "unenhanced_sommerfeld_coefficient_mJ_per_K2_per_mol_of_atoms": 0.85, "density_g_per_cm3": 4.71, "volume_Å3_per_atom": 23.31, "magnetic_order": "none", "formation_energy_with_spin_orbit_eV_per_atom": -0.363, "band_gap_with_spin_orbit_eV": 0.0, "states_at_fermi_level_with_spin_orbit_per_eV_per_atom": 0.35, "dimensions_of_bonding": 3, "is_polar": false, "nearest_neighbours_Å": {"Al–Al": 2.67, "Au–Al": 2.67, "Ba–Al": 3.47}, "neighbours": {"Ba": "14 Al (4 at 3.47, 4 at 3.51 and 6 at 3.63 Å) and 2 Au at 3.63 Å", "Au": "8 Al (4 at 2.67 and 4 at 3.20 Å) and 4 Ba at 3.63 Å [distorted cuboctahedron]", "Al1": "4 Al at 2.67 Å, 4 Au at 3.20 Å and 4 Ba at 3.63 Å [distorted cuboctahedron]", "Al2 and Al3": "8 Al (4 at 2.72 and 4 at 3.20 Å) and 4 Ba at 3.63 Å [distorted cuboctahedron]", "Al4": "5 Al (4 at 2.72 and 1 at 2.76 Å) and 4 Ba at 3.47 Å", "Al5": "2 Au at 2.67 Å, 3 Al (2 at 2.67 and 1 at 2.76 Å) and 4 Ba at 3.51 Å"}, "lowest_mixture_of_other_formulas": [{"formula": "BaAl4", "space_group": "I4/mmm", "share_of_atoms": 0.5, "formation_energy_eV_per_atom": -0.28, "structure_is_from": "the Materials Project"}, {"formula": "BaAuAl3", "space_group": "I4mm", "share_of_atoms": 0.5, "formation_energy_eV_per_atom": -0.497, "structure_is_by_analogy": true}], "energy_above_that_mixture_meV_per_atom": 32}, "notes_on_the_results": {"notes": ["The crystal lies 35 meV per atom above another structure of this formula, one built by analogy with a form of La₂AuGa₇, in space group P4mm. That structure has a formation energy of −0.391 eV per atom and 23.2 Å³ per atom, and is listed with 10 atoms in its primitive cell. On its own mesh of k-points, that structure's gap is zero in r²SCAN.", "The relaxed crystal is itself among the listed phases, one from Alexandria.", "No moments survive from a start with parallel spins."]}, "run_times": {"relaxation_and_ground_state": ["The learned potential PET-MAD, first guess at the structure, which DFT may not use (10 atoms): 10 s on 4 vCPUs (AMD EPYC).", "r²SCAN single point, 4 runs (10 atoms): from 9 s (128 k-points, light settings) to 22 s (384 k-points) on 4 vCPUs, summing to 55 s.", "r²SCAN relaxation (10 atoms, 192 k-points, 5 steps): 9 s on 16 vCPUs (AMD EPYC).", "r²SCAN single point with band energies (10 atoms, 196 k-points, bands at 93 k-points): 9 s on 16 vCPUs (AMD EPYC).", "r²SCAN single point with density of states (10 atoms, 147 k-points, 1,176-point k-mesh for the density of states): 9 s on 16 vCPUs (AMD EPYC).", "r²SCAN+SOC single point with density of states (10 atoms, 147 k-points, 1,176-point k-mesh for the density of states): 20 s on 16 vCPUs (AMD EPYC).", "Together these used 17 vCPU-minutes."]}}